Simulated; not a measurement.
{"formula": "Cs3IO5", "space_group": "Cmcm", "property": "point defect", "of": {"defect": "S on O's site", "site": ["O", "8g", 0.1921, 0.7481, 0.25]}, "method": {"name": "DD-RSH-CAM supercell at one k-point, with the atoms held where r²SCAN left them after a search in PBEsol, and corrected for its size", "program": "VASP 6.6.1, with our DFT code for the band gap and the permittivities, and pydefect 0.10.1 for the correction"}, "notes": ["An electron that might trap itself beside it wasn't sought. Only the nearest neighbours are listed, so longer bonds may be left out.", "In our tests on nine oxides of Zn, Cd or main-group metals, DD-RSH-CAM's gap was always wider than the measured one, by 0.7 eV on average. So this gap may be too wide, and levels may lie nearer one edge or both than is given.", "The remaining notes are on the crystal's structure and ground state.", "The gap in r²SCAN is typically 20 to 30% too narrow, by our tests."], "caution": "Some of these results are doubtful; see the notes after them.", "values": {"host_band_gap_eV": 6.57, "stable_charges": null, "transition_levels": [{"charges": "+1/0", "above_valence_band_eV": 3.53, "below_conduction_band_eV": 3.03}, {"charges": "0/-1", "above_valence_band_eV": null, "below_conduction_band_eV": null}, {"charges": "-1/-2", "above_valence_band_eV": null, "below_conduction_band_eV": null}]}, "structure": {"cell": {"a": 9.696, "b": 8.817, "c": 9.321}, "sites": [["Cs", "4c", 0, 0.2008, 0.25], ["Cs", "8e", 0.2711, 0, 0], ["I", "4c", 0, 0.7415, 0.25], ["O", "4c", 0, 0.5339, 0.25], ["O", "8f", 0, 0.1685, 0.5722], ["O", "8g", 0.1921, 0.7481, 0.25]], "relaxed_in": "r²SCAN", "starting_structure": "a calculated one from the Materials Cloud three-dimensional crystals database, as copied in the data set Massive Atomic Diversity"}, "ground_state": {"method": "r²SCAN", "program": "our DFT code", "energy_above_hull_meV_per_atom": 0, "magnetic_order": "none"}, "notes_on_the_results": {"notes": ["Charges from +2 to −2 were calculated, in a supercell of 54 atoms whose images lie 9.7 Å apart. There, at one mean-value k-point, away from Γ, VASP relaxed 20 defect structures with PBEsol, and then, with r²SCAN, the best at each charge that the defect held. A relaxation stops, often at its first step in the second functional, once it is predicted to gain under 4 meV more in the first or 8 meV in the second, and that gain is counted. One that runs out of steps may have up to 50 meV left. The size correction (after Kumagai and Oba) uses a static permittivity of 7.9 to 9.3 by axis. Of three sites it is on the one that is lowest at a charge of 0, by 0.00 and 0.08 eV in PBEsol. Its other charges were started only there, and on another site its levels may differ.", "VASP then ran DD-RSH-CAM on five of the defect's structures and on the perfect cell, with the atoms held. Those are the states that were stable in r²SCAN or might become so, and the hybrid hasn't tested any other charge. The valence-band top is the perfect cell's highest level, moved by r²SCAN's step from its k-point to the true top, and the gap of 6.6 eV is DD-RSH-CAM's by our DFT code. These values leave out spin–orbit coupling, which hardly changes the ground state's gap. DD-RSH-CAM's share of exact exchange falls from 100% at short range to 34% at long range, which is the inverse of the crystal's electronic permittivity, and is half way between at 0.4 Å.", "The study in r²SCAN has these doubts. At a charge of −1, but for the move of the conduction-band bottom to HSE06's, electrons are bound hardly more deeply than in the perfect crystal, if at all, and may lie on the host. So that charge isn't counted. Whether a charge more negative than 0 is stable isn't known, since that turns on an energy that this method can't give. The hybrid ran only on its structures, so a level beside a charge of −1 isn't settled here either.", "As the Fermi level rises through the gap, the defect's charge seems to go from +1 to 0, then −1, then −2. (+1/0) lies 3.53 eV above the valence-band top and 3.03 eV below the conduction-band bottom. (0/−1) isn't settled, and came out 5.04 eV above the valence-band top and 1.53 eV below the conduction-band bottom. (−1/−2) isn't settled, and came out 5.72 eV above the valence-band top and 0.85 eV below the conduction-band bottom.", "Counting from the valence-band top, the study from r²SCAN's energies, in HSE06's gap of 4.0 eV, has (+1/0) at 1.65 eV; (0/−1) at 3.15 eV; (−1/−2) at 3.84 eV. That puts (+1/0) 2.32 eV, (0/−1) 0.83 eV and (−1/−2) 0.13 eV below HSE06's conduction-band bottom. Not all of that study's levels are settled.", "At a charge of 0, it has 1 O at 1.67 Å, where O had 1 I at 1.86 Å (of which 1 I is now 2.64 Å away), and lies 0.7 Å off the site, and 2 O atoms have moved 0.9 to 1.1 Å off their sites. At a charge of −1, with one unpaired electron and 94% of the atoms' spin on four O and one I, it has 1 O at 1.66 Å, where O had 1 I at 1.86 Å (of which 1 I is now 2.64 Å away), and lies 0.7 Å off the site, and 2 O atoms have moved 0.9 to 1.1 Å off their sites. At a charge of +1, with one unpaired electron and 95% of the atoms' spin on one S and one O, it has 1 O at 1.56 Å, where O had 1 I at 1.86 Å (of which 1 I is now 2.89 Å away), and lies 1.0 Å off the site, and 2 O atoms have moved 1.0 to 1.2 Å off their sites. At a charge of −2, it has 1 I at 2.67 Å and 5 Cs at 3.10 to 3.42 Å, where O had 1 I at 1.86 Å and 5 Cs at 3.01 to 3.31 Å, and lies 0.6 Å off the site, and 2 O atoms have moved 0.9 Å off their sites.", "At a charge of +2, DD-RSH-CAM leaves a force of 4.6 eV/Å, net of any in the perfect cell, on an atom of a localised state that misses being stable by 0.13 eV, so that state might gain up to some tenths of an eV by relaxing."], "on_the_method": {"known_error": "This sort of defect wasn't checked systematically, but donors' levels deeper than 0.1 eV were 0.4 eV from measured ones on average, and anion vacancies' 0.2 eV."}}, "run_times": {"this_property": ["Our DFT code, r²SCAN DFPT permittivity and Born charges with their ground state (18 atoms, 36 k-points, further k-points of its own for the field's response): 20 s on 16 vCPUs (AMD EPYC).", "Our DFT code, RPA@r²SCAN dielectric matrix at one q-point with its ground state (18 atoms, 2 k-points, 1,662 empty bands, 150 eV screening cutoff): 52 s on 16 vCPUs (AMD EPYC).", "Our DFT code, DD-RSH-CAM single point (18 atoms, 32 k-points): 93 s on 16 vCPUs (AMD EPYC).", "Our DFT code, r²SCAN single point (18 atoms, 32 k-points): 17 s on 4 vCPUs (AMD EPYC).", "Our DFT code, HSE06 single point (18 atoms, 32 k-points): 71 s on 16 vCPUs (AMD EPYC).", "Our DFT code, r²SCAN single point with band energies (18 atoms, 64 k-points, bands at 4 k-points): 28 s on 4 vCPUs (AMD EPYC).", "Our DFT code, r²SCAN DFPT Γ-point phonons, permittivity and Born charges with their ground state (18 atoms, 36 k-points, further k-points of its own for the field's response): 55 s on 16 vCPUs (Intel Xeon).", "pydefect, finite-size charge corrections, 21 runs: 2 to 3 s each on 4 vCPUs, summing to 44 s.", "Its runs, timed or not, include those on the perfect crystal, and the semilocal search for the defect's structures."]}}